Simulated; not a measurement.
{"formula": "Cu2ZnGeSe4", "space_group": "I-42m", "property": "core-level binding energy in X-ray photoemission", "of": {"line": "Ge 3d5/2"}, "method": {"name": "HSE06 without the valence electrons' spin–orbit coupling, with a core electron taken out of one atom in a supercell of 64 atoms, and the valence electrons relaxed (ΔSCF)", "program": "dft", "known_error": "In our tests without moments, this calculation in HSE06 put 15 measured lines of elements past Ti too low by 0.4 to 2.8 eV, so only differences between one element's crystals should be set against measurements."}, "notes": ["Counted from the valence band's top, an energy tells as much of that top as of the atom's charge, and a spectrum that is counted from the Fermi level would lie higher.", "The energies are the calculation's own, with no measured line to set their scale. In the supercell, the DFT code's search for a lower state of the electrons was off. Satellites, vibrations and surfaces are left out.", "The remaining notes are on the crystal's structure and ground state.", "Another structure of this formula, one from our own calculations in space group I-4, lies 5 meV per atom below the crystal.", "r²SCAN puts Cu's and Ag's filled d levels too high, so such a compound's gap is typically 0.6 to 1.1 eV too narrow, and can close."], "caution": "Some of these results are doubtful; see the notes after them.", "structure": {"cell": {"a": 5.58, "c": 11.187}, "sites": [["Cu", "4d", 0, 0.5, 0.25], ["Zn", "2a", 0, 0, 0], ["Ge", "2b", 0, 0, 0.5], ["Se", "8i", 0.2451, 0.2451, 0.3709]], "relaxed_in": "r²SCAN", "starting_structure": "a calculated one from the Materials Project"}, "values": {"binding_energy_from_the_valence_band_top_eV": null, "counted_from": "the valence band's top"}, "ground_state": {"method": "r²SCAN", "program": "dft", "energy_above_hull_meV_per_atom": 8, "magnetic_order": "none"}, "notes_on_the_results": {"notes": ["The hole leaves the supercell charged, and the permittivity with which that is corrected for couldn't be calculated. So the energies are too low, by up to about 1.5 eV in a supercell of the usual size, and aren't counted as this crystal's values. The range over the sites needs no such correction.", "These are the figures that aren't counted. Ge 29.92 eV. The same calculation in plain r²SCAN gives 31.00 eV. Part of that difference is the core's own, and alike in all of the element's crystals."]}, "run_times": {"this_property": ["HSE06 single point (8 atoms, 72 k-points): 28 s on 16 vCPUs (AMD EPYC).", "HSE06 ΔSCF core-level binding energy from a ground state and a spin-polarised core-hole run (64 atoms, 9 k-points): 76 min on 32 vCPUs (AMD EPYC).", "r²SCAN single point (8 atoms, 72 k-points): 10 s on 4 vCPUs (AMD EPYC).", "r²SCAN ΔSCF core-level binding energy from a ground state and a spin-polarised core-hole run (64 atoms, 9 k-points): 2.5 min on 16 vCPUs (AMD EPYC).", "Together these used 41 vCPU-hours."]}}